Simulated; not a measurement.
{"formula": "Zr4Zn2C", "space_group": "Fd-3m", "property": "relaxed structure and formation energy", "method": {"name": "r²SCAN", "program": "dft", "known_error": "On alloys and other crystals with few anions or none in our tests, it missed measured formation enthalpies by 0.05 eV per atom and volumes by 1.5% on average. Its competing phases and elements may have used any of our builds. Put on one zero, their energies agreed within 0.13 meV per atom in nine of ten, but about one magnetic run in fifty ended in another state."}, "notes": ["A learned potential took the relaxation's first steps, and DFT finished it. No distortion of lower symmetry was looked for, except any that an order of spins or orbitals brings, so the crystal may be unstable against one.", "The hull is built from a list of measured and predicted phases of these elements, in the same method. Most of those were relaxed by a learned potential and then loosely by DFT, which in a few left the potential's cell as it was.", "In our tests the cohesive energies of 22 transition metals missed by 0.4 eV per atom on average, and a compound carries its elements' errors in proportion.", "The states at the Fermi level are averaged over about 0.1 eV.", "A label such as Zr1 counts that element's sites, in the structure's order.", "The formation energy is relative to ω-Zr (lower in r²SCAN than its usual form), hcp Zn and graphite.", "Our list of phases has no other structure of this formula, so none was compared."], "caution": "Some of these results are doubtful; see the notes after them.", "values": {"formation_energy_eV_per_atom": -0.467, "energy_above_hull_meV_per_atom": 50, "cohesive_energy_eV_per_atom": 5.23, "band_gap_eV": 0.0, "states_at_fermi_level_per_eV_per_atom": 0.52, "unenhanced_sommerfeld_coefficient_mJ_per_K2_per_mol_of_atoms": 1.23, "density_g_per_cm3": 6.82, "volume_Å3_per_atom": 17.66, "magnetic_order": "ferromagnetic", "kind_of_order_is_decided_in_this_method": false, "net_moment_μB_per_formula_unit": 0.72, "dimensions_of_bonding": 3, "is_polar": false, "nearest_neighbours_Å": {"Zr–C": 2.33, "Zr–Zn": 2.75}, "neighbours": {"Zr1": "6 Zn at 2.75 Å and 6 Zr at 3.28 Å [icosahedron]", "Zr2": "2 C at 2.33 Å (144° apart), 4 Zn (2 at 2.90 and 2 at 3.28 Å) and 10 Zr (4 at 3.25, 2 at 3.28 and 4 at 3.36 Å)", "Zn": "9 Zr (3 at 2.75, 3 at 2.90 and 3 at 3.28 Å) and 3 Zn at 3.09 Å", "C": "6 Zr at 2.33 Å [CZr₆ octahedron]"}, "lowest_mixture_of_other_formulas": [{"formula": "Zr3ZnC", "space_group": "Cmcm", "share_of_atoms": 0.714, "formation_energy_eV_per_atom": -0.595, "structure_is_from": "Alexandria"}, {"formula": "ZrZn", "space_group": "Pm-3m", "share_of_atoms": 0.286, "formation_energy_eV_per_atom": -0.322, "structure_is_from": "the Materials Project"}], "energy_above_that_mixture_meV_per_atom": 50}, "structure": {"origin_choice": 2, "cell": {"a": 12.552}, "sites": [["Zr", "16c", 0, 0, 0], ["Zr", "48f", 0.4421, 0.125, 0.125], ["Zn", "32e", 0.212, 0.212, 0.212], ["C", "16d", 0.5, 0.5, 0.5]], "relaxed_in": "r²SCAN", "before_relaxation": {"source": "a calculated one from the Alexandria database", "space_group": "Fd-3m", "origin_choice": 2, "cell": {"a": 12.609}, "sites": [["Zr", "16c", 0, 0, 0], ["Zr", "48f", 0.4419, 0.125, 0.125], ["Zn", "32e", 0.2121, 0.2121, 0.2121], ["C", "16d", 0.5, 0.5, 0.5]]}}, "notes_on_the_results": {"notes": ["The magnetic order is undecided, since a rougher run with opposed spins, which are slight within the atomic spheres, ended near or below parallel spins and wasn't followed up. DFT often gives a metal weak moments that the real one lacks, so this one's may not be real."]}, "run_times": {"relaxation_and_ground_state": ["The learned potential PET-MAD, first guess at the structure, which DFT may not use (28 atoms): 18 s on 4 vCPUs (Intel Xeon).", "r²SCAN single point, 6 runs (28 atoms): from 16 s (4×4×4 k-mesh, light settings) to 75 s (4×4×4 k-mesh, spin-polarised, light settings) on 4 vCPUs (Intel Xeon), summing to 3.9 min.", "r²SCAN single point, 8 runs: from 9 s (28 atoms, 6×6×6 k-mesh) to 3.0 min (56 atoms, 32 k-points, spin-polarised, light settings) on 16 vCPUs, summing to 7.4 min.", "r²SCAN relaxation, 2 runs (28 atoms, 5×5×5 k-mesh): 13 s (4 steps) and 34 s (spin-polarised, 3 steps) on 16 vCPUs (Intel Xeon).", "r²SCAN single point with band energies (28 atoms, 6×6×6 k-mesh, bands at 32 k-points, spin-polarised): 42 s on 16 vCPUs (Intel Xeon).", "Together these used 2.6 vCPU-hours."]}}